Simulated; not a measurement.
{"series": "Exchange of hydroxide, oxide or water for Cl⁻, and a proton, to give Ge(IV) with 4 × chloride, at a net charge of q", "what_changes": "the net charge q, by protons", "about": "These values are gathered from the members' own records, and the series may have further members that aren't given here. A pair of members is compared in the methods that have both. The methods disagree on it if two put it in opposite orders, each by more than any stated margin, and it's otherwise too close to tell if one is within that margin. Signs are counted likewise. A percentage is null where the mean size is within the margin. Agreement between methods doesn't show that they're right.", "quantities": [{"quantity": "log₁₀ K of exchange, with 12 outer waters", "methods_and_checks": ["Single points in def2-TZVPD and SMD water, with any CCSD(T) in a local approximation (DLPNO) and near its basis limit, on B3LYP-D4's structures and vibrations of the lowest forms that a learned potential proposed, at 25 °C. Any CCSD(T) has ωB97M-V's outer waters. All methods share their arrangements, which scatter by about 6 kJ/mol a solute, so small differences between members may be chance. We found too few measured constants of this sort to check it. As a rough guide, this is the check of our binding constants. Against 553 binding constants that were measured, or follow from measured constants, ωB97M-V's values with 12 outer waters were 2.5 powers of ten off on average (50% of their mean size), with a mean error of +1.8."], "members": [{"member": "q = 0", "note": "[GeCl₃(OH)] + Cl⁻ + H⁺ ⇌ [GeCl₄(H₂O)]. Its record lists a doubt.", "ωB97M-V": -5.7, "PBE0-D3(BJ)": -6.8, "r²SCAN-D4": -6.7}, {"member": "q = −1", "note": "[GeCl₃(OH)₂]⁻ + Cl⁻ + H⁺ ⇌ [GeCl₄(OH)(H₂O)]⁻.", "ωB97M-V": -3.9, "PBE0-D3(BJ)": -5.6, "r²SCAN-D4": -5.4, "CCSD(T)": -4.9}, {"member": "q = −2", "note": "[GeCl₃(OH)₃]²⁻ + Cl⁻ + H⁺ ⇌ [GeCl₄(OH)₂]²⁻ + H₂O. Its record lists a doubt.", "ωB97M-V": -1.3, "PBE0-D3(BJ)": -2.5, "r²SCAN-D4": -3.4, "CCSD(T)": 0.0}], "agreement": {"margin": 0.5, "all methods": {"on_each_member's_sign": {"agree": 2, "disagree": 0, "too_close_to_tell": 1}, "on_each_pair's_order": {"agree": 3, "disagree": 0}}, "PBE0-D3(BJ) against ωB97M-V": {"on_each_member's_sign": {"agree": 3, "disagree": 0}, "on_each_pair's_order": {"agree": 3, "disagree": 0}, "mean_difference": -1.33, "mean_absolute_difference_as_percent_of_the_mean_size": 36.7, "mean_absolute_difference_in_changes_between_members_as_percent_of_their_mean_size": 13.6}, "r²SCAN-D4 against ωB97M-V": {"on_each_member's_sign": {"agree": 3, "disagree": 0}, "on_each_pair's_order": {"agree": 3, "disagree": 0}, "mean_difference": -1.53, "mean_absolute_difference_as_percent_of_the_mean_size": 42.2, "mean_absolute_difference_in_changes_between_members_as_percent_of_their_mean_size": 25.0}, "CCSD(T) against ωB97M-V": {"on_each_member's_sign": {"agree": 1, "disagree": 0, "too_close_to_tell": 1}, "on_each_pair's_order": {"agree": 1, "disagree": 0}, "mean_difference": 0.15, "mean_absolute_difference_as_percent_of_the_mean_size": 44.2, "mean_absolute_difference_in_changes_between_members_as_percent_of_their_mean_size": 88.5}}}, {"quantity": "log₁₀ K of exchange, with no outer waters", "methods_and_checks": ["Single points in def2-TZVPD and SMD water, with any CCSD(T) in a local approximation (DLPNO) and near its basis limit, on B3LYP-D4's structures and vibrations of the lowest forms that a learned potential proposed, at 25 °C. Each species' form was chosen by ωB97M-V, allowing for outer waters, and so needn't be its lowest without them, or in another method. We found too few measured constants of this sort to check it. As a rough guide, this is the check of our binding constants. Against 553 binding constants that were measured, or follow from measured constants, ωB97M-V's values with no outer waters were 9.3 powers of ten off on average (185% of their mean size), with a mean error of +9.3."], "members": [{"member": "q = 0", "note": "[GeCl₃(OH)] + Cl⁻ + H⁺ ⇌ [GeCl₄] + H₂O. Its record lists a doubt.", "ωB97M-V": 0.0, "PBE0-D3(BJ)": 3.5, "r²SCAN-D4": 1.8, "LC-ωPBE-D3(BJ)": 3.3, "CCSD(T)": 3.1}, {"member": "q = −1", "note": "[GeCl₃(OH)₂]⁻ + Cl⁻ + H⁺ ⇌ [GeCl₄(OH)(H₂O)]⁻.", "ωB97M-V": -3.0, "PBE0-D3(BJ)": -0.3, "r²SCAN-D4": -0.8, "LC-ωPBE-D3(BJ)": -1.0, "CCSD(T)": -2.3}, {"member": "q = −2", "note": "[GeCl₃(OH)₃]²⁻ + Cl⁻ + H⁺ ⇌ [GeCl₄(OH)₂]²⁻ + H₂O. Its record lists a doubt.", "ωB97M-V": 5.4, "PBE0-D3(BJ)": 8.7, "r²SCAN-D4": 7.1, "LC-ωPBE-D3(BJ)": 8.6, "CCSD(T)": 8.4}], "agreement": {"margin": 0.5, "all methods": {"on_each_member's_sign": {"agree": 1, "disagree": 0, "too_close_to_tell": 2}, "on_each_pair's_order": {"agree": 3, "disagree": 0}}, "PBE0-D3(BJ) against ωB97M-V": {"on_each_member's_sign": {"agree": 1, "disagree": 0, "too_close_to_tell": 2}, "on_each_pair's_order": {"agree": 3, "disagree": 0}, "mean_difference": 3.17, "mean_absolute_difference_as_percent_of_the_mean_size": 113.1, "mean_absolute_difference_in_changes_between_members_as_percent_of_their_mean_size": 9.5}, "r²SCAN-D4 against ωB97M-V": {"on_each_member's_sign": {"agree": 2, "disagree": 0, "too_close_to_tell": 1}, "on_each_pair's_order": {"agree": 3, "disagree": 0}, "mean_difference": 1.9, "mean_absolute_difference_as_percent_of_the_mean_size": 67.9, "mean_absolute_difference_in_changes_between_members_as_percent_of_their_mean_size": 6.0}, "LC-ωPBE-D3(BJ) against ωB97M-V": {"on_each_member's_sign": {"agree": 2, "disagree": 0, "too_close_to_tell": 1}, "on_each_pair's_order": {"agree": 3, "disagree": 0}, "mean_difference": 2.83, "mean_absolute_difference_as_percent_of_the_mean_size": 101.2, "mean_absolute_difference_in_changes_between_members_as_percent_of_their_mean_size": 15.5}, "CCSD(T) against ωB97M-V": {"on_each_member's_sign": {"agree": 2, "disagree": 0, "too_close_to_tell": 1}, "on_each_pair's_order": {"agree": 3, "disagree": 0}, "mean_difference": 2.27, "mean_absolute_difference_as_percent_of_the_mean_size": 81.0, "mean_absolute_difference_in_changes_between_members_as_percent_of_their_mean_size": 28.6}}}, {"quantity": "the product's shortest bond from the centre to that ligand, in Å", "methods_and_checks": ["B3LYP-D4 in C-PCM water, with no outer waters. Each species' form was chosen by ωB97M-V, allowing for outer waters, and so needn't be its lowest without them, or in another method."], "members": [{"member": "q = 0", "note": "In [GeCl₄].", "B3LYP-D4": 2.143}, {"member": "q = −1", "note": "In [GeCl₄(OH)(H₂O)]⁻.", "B3LYP-D4": 2.277}, {"member": "q = −2", "note": "In [GeCl₄(OH)₂]²⁻.", "B3LYP-D4": 2.344}]}]}